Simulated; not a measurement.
{"formula": "SnO2", "space_group": "P4_2/mnm", "property": "the optical frequencies, with the atoms that move in each", "method": {"name": "lattice dynamics at Γ, starting from the crystal as relaxed in HSEsol", "program": "our DFT code", "run_in": "HSEsol", "as_run": ["Our DFT code calculated the vibrations at Γ by perturbation theory in HSEsol, for the relaxed crystal."], "in_general": "The harmonic frequencies at the zone centre of the primitive cell are calculated in the ground state's own method and magnetic order, for a metal or an insulator. They leave out the longitudinal shift, anharmonicity and the rest of the zone, so they can't show that a crystal is stable. Against 15 or more crystals' measurements, r²SCAN's and HSE06's highest frequency was typically 2 or 3% off, more if soft. Our DFT code gives the force constants, or VASP the forces on displaced atoms, from which our own scripts take them. The scripts impose the crystal's symmetry and the acoustic sum rule, and find the modes."}, "notes": ["Our DFT code calculated the vibrations at Γ by perturbation theory in HSEsol, for the relaxed crystal."], "values": {"lowest_optical_vibration_at_Γ_in_cm⁻¹": 124, "highest_vibration_at_Γ_without_the_longitudinal_shift_in_cm⁻¹": 792}, "structure": {"cell": {"a": 4.719, "c": 3.172}, "sites": [["Sn", "2a", 0, 0, 0], ["O", "4f", 0.3059, 0.3059, 0]], "relaxed_in": "HSEsol", "starting_structure": "a measured one from the Crystallography Open Database"}, "notes_on_the_results": {"notes": ["Optical vibrations at Γ in cm⁻¹, each with the element that has the largest share of its kinetic energy: 124 (100% O), 154 (92% Sn), 248 (×2, 73% O), 292 (×2, 87% Sn), 385 (100% O), 474 (79% O), 478 (×2, 100% O), 579 (92% O), 617 (×2, 93% O), 640 (100% O), 792 (100% O). In a polar crystal these are the transverse frequencies.", "Each element's frequency in cm⁻¹, if one of its atoms moved in every primitive cell, all in step, with the other atoms held, as a root mean square over sites and directions: Sn 236 and O 497. That leaves out the forces between an atom and its own copies, the nearest 3.2 Å away, so an atom that moved alone could be far faster. The root mean square of all the frequencies at Γ, with the three acoustic ones as zero, is 428 cm⁻¹."]}, "run_times": {"this_calculation": ["Our DFT code, HSEsol DFPT Γ-point phonons with their ground state (6 atoms, 250 k-points): 9.3 min on 16 vCPUs (Intel Xeon)."]}}